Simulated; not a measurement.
{"property": "core-level binding energies and their shifts (XPS)", "surface": "α-cristobalite SiO₂(101) with 4.9 single silanols per nm²", "species": "What this step leaves on the surface.", "step": "Ligand's removal by a hydrogen atom, on α-cristobalite SiO₂(101) with 4.9 single silanols per nm²: first MoOCl₄ binds at O–H and loses Cl as HCl; and in this step an H atom takes the grafted group's Cl, as HCl", "equation": "O–MoOCl₃* + H → O–MoOCl₂* + HCl", "notation": "A star marks what is bound to the surface. The atoms before a grafted atom count the surface's hydrogens that its ligands have taken, and it may be bonded to more.", "molecules": ["MoOCl₄, tetrachlorooxomolybdenum", "H, hydrogen atom", "HCl, hydrogen chloride"], "structure_from": "r²SCAN+rVV10 in our DFT code relaxed it, after a search with a learned potential. In that functional the step's energy is -2.14 eV, where a negative one is downhill. That doesn't show that the step occurs, and the product may have lower forms.", "series": ["Core levels after a step on α-cristobalite SiO₂(101) with 4.9 single silanols per nm²: first MOCl₄ binds at O–H and loses Cl as HCl; and in this step an H atom takes the grafted group's Cl, as HCl, changing the central atom M", "Core levels after a step on α-cristobalite SiO₂(101) with 4.9 single silanols per nm²: first a precursor of Mo binds at O–H and loses Cl as HCl; and in this step an H atom takes the grafted group's Cl, as HCl, changing the rest of the precursor"], "slab": "The slab was cut from the bulk crystal, with two sheets of tetrahedra. Its lowest layers are held at the bulk's places, and their cut bonds are capped with H. Its top was annealed with the learned potential PET-MAD-S 1.6, and r²SCAN+rVV10 then chose among several forms. Here its cell has 65 O, 32 Si, 15 H, Mo and 2 Cl in all, on 1.63 nm², which makes 0.61 of the added species per nm².", "definition": "A binding energy is the energy that takes one electron out of that atom's core shell, with the other electrons relaxed and the nuclei held, as in the main line of an X-ray photoelectron spectrum (XPS). It counts from the clean face's vacuum level, with the substrate's own lines held where they are on the clean face, as spectra are aligned in practice. A measured spectrum counts from the sample's Fermi level, and so lies several eV lower, so it's the distances between the lines here, the substrate's included, that compare with one. A shift is this line less the other, so that a positive one is a higher binding energy. Its initial-state part is the change in the depth of the shell's Kohn–Sham level without a hole, and its final-state part is the rest, which is negative where the hole is better screened. Satellites, multiplets and vibrations are left out.", "method": "Plane-wave PAW DFT in VASP 6.6.1, in r²SCAN, HSE06 and PBEsol, all on that one structure, with a cutoff of 450 eV, real-space projectors, Gaussian smearing of 0.05 eV, the Γ point, and the Coulomb kernel cut off across the vacuum. The PAW files are O, Si_GW, H, Mo_sv and Cl_GW. Each energy is the difference of two self-consistent total energies, with and without the hole (ΔSCF). The hole is spherical and has no spin, and the rest of the core is frozen. The runs are spin-polarised, with the total moment held at 1 μB. The electron leaves the slab. Our own classical correction turns the thin slab, with a hole in every cell, into a thick solid with one hole. It treats the hole as a charge in a layered dielectric (after Komsa and Pasquarello, Phys. Rev. Lett. 110, 095505, 2013), whose permittivity is the slab's own answer to a field in r²SCAN. With a hole the bands' fillings are held, with few or no empty bands, so VASP's warnings of too few bands and of their order are expected. The energy is minimised until a step gains under 3 meV, or for at most 21 steps (twice, if those still gain over 30), in PBEsol from the ground state's orbitals, and then in each other functional from the last one's. That aims at the state which grows out of the ground state, though where the hole pulls an empty level down, electrons can drift into it. Charges are Bader's, from critic2, and count the hole's own. They're only a rough guide to a shift, since a hole makes its atom's basin swell, and the border between two atoms of one element moves easily. So a species' gain of Bader electrons overstates what the hole draws from the slab, most of all where its atom is bonded to the surface. A bond here is a distance within about 0.4 Å of the sum of two covalent radii.", "scale": "", "known_errors": "Our lab check was on OH, water and small molecules on oxides, half of them on TiO₂. r²SCAN missed 14 measured shifts between two lines of one element in one sample by 0.30 eV on average, or 11% of their mean size (HSE06 by 0.31 eV and PBEsol by 0.29 eV), and by 1.1 at most, and had the right sign in 14 of the 14 of 0.2 eV or more. It missed 4 distances between lines of unlike elements by 0.34 eV on average, or 0.16% (HSE06 by 0.26 eV and PBEsol by 0.53 eV), and by 0.5 at most. That met our own marks. It had no case like this one, with such a species on this sort of substrate, so these values' errors may be larger. A transition metal's own line in a compound is less sure: r²SCAN missed 6 measured shifts of Ti, Cr, Fe and Co between gases by 0.45 eV on average, or 18% (HSE06 by 0.30 eV). The scale of Mo is set in a metallic crystal, and carries over to other materials less well. On such scales r²SCAN's binding energies of gases were off from measurements by -0.1 to +0.1 eV for Sn, -1.2 to -0.3 eV for Ti, -1.1 to -0.3 eV for Cr, +0.3 to +0.4 eV for Fe and +0.2 to +0.9 eV for Co (at most 0.3%), and no other element was tested. A distance between such a line and another element's has that error too, and shifts between like compounds should be surer. On the molecules by which we chose the PAW files, r²SCAN's shifts differed on average from those of all-electron PySCF, whose whole core relaxes, by 0.17 eV for Mo (3%; 4 molecules; 0.04 eV in the final-state part alone), 0.09 eV for Cl (3%; 7 molecules; 0.03 eV in the final-state part alone), 0.03 eV for O (2%; 8 molecules; 0.05 eV in the final-state part alone) and 0.18 eV for Si (7%; 6 molecules; 0.11 eV in the final-state part alone). In tests on a few insulators and semiconductors, a line moved by 0.03 eV on average and 0.16 at most with the holes twice as far apart, at the same coverage (21 holes, in PBEsol); by 0.03 eV on average and 0.10 at most with a thicker slab (9 holes, in PBEsol); by 0.01 eV on average and 0.08 at most with a finer k-mesh (15 holes, in PBEsol); by 0.03 eV on average and 0.13 at most with a cutoff of 600 eV and exact projectors (9 holes, in r²SCAN). Between our thin slabs of one compound, the distance of the substrate's own lines from each other varies by up to about 0.4 eV (0.7 in SrTiO₃). No shift of a surface species from a free molecule was checked against measurements, and such a one also has the error of the face's vacuum level. The lines are for this coverage, and include the field of the species in the other cells. In three PBEsol tests outside metals, a quarter of the coverage moved a line by 0.14 to 0.37 eV, or 14 to 27% of the species' change to the vacuum level. A line also depends on its structure: bonds 0.02 Å shorter moved one molecule's Hf 4f by 0.22 eV.", "substrate": {"about": "Its own lines are of a hole on one atom near the clean slab's middle, which is only 4 Å under its outermost atoms, moved by their initial-state shifts to the mean of that element's atoms there.", "binding_energy_eV": {"Si 2p3/2": {"r²SCAN": 108.64, "HSE06": 108.69, "PBEsol": 108.4}, "O 1s": {"r²SCAN": 537.97, "HSE06": 537.95, "PBEsol": 537.94}}, "electronic_permittivity_in_the_slab's_middle_in_r²SCAN": 2.2, "change_of_the_vacuum_level_from_the_clean_face's_in_r²SCAN_eV": 0.41}, "lines": [{"line": "Mo 3d5/2", "atom": "Mo1", "which_is": "Mo in Cl2MoO, bonded to O and 2 Cl, and to 2 O of the surface", "atoms_like_it_with_itself": 1, "bond_lengths_ang": {"O": [1.66], "Cl": [2.29, 2.32], "surface O": [1.91, 2.35]}, "height_over_the_clean_face's_outermost_heavy_atom_ang": 1.3, "doubt": "The atom has a moment, so its measured line is split by the hole's spin, and this is only about the mean of those parts. The functionals differ by over 1 eV, which is far more than usual.", "binding_energy_eV": {"r²SCAN": 237.8, "HSE06": 238.47, "PBEsol": 237.28}, "shifts": [{"from": "free MoOCl4's Mo bonded to O and 4 Cl", "eV": {"r²SCAN": -2.28, "HSE06": -2.32, "PBEsol": -2.25}, "initial-state_part_in_r²SCAN_eV": -2.06, "final-state_part_in_r²SCAN_eV": -0.22}], "in_r²SCAN": {"bader_charge_without_and_with_the_hole_e": [2.31, 2.1], "species'_gain_of_bader_electrons_with_the_hole": 0.37, "moment_without_and_with_the_hole_muB": [0.83, 0.69], "correction_for_the_hole's_images_already_included_eV": 2.2}}, {"line": "Cl 2p3/2", "atom": "Cl2", "which_is": "Cl in Cl2MoO, bonded to Mo", "atoms_like_it_with_itself": 1, "bond_lengths_ang": {"Mo": [2.29]}, "height_over_the_clean_face's_outermost_heavy_atom_ang": 2.6, "binding_energy_eV": {"r²SCAN": 204.38, "HSE06": 204.42, "PBEsol": 204.41}, "shifts": [{"from": "free MoOCl4's Cl bonded to Mo", "eV": {"r²SCAN": -1.41, "HSE06": -1.42, "PBEsol": -1.4}, "initial-state_part_in_r²SCAN_eV": -1.14, "final-state_part_in_r²SCAN_eV": -0.27}], "in_r²SCAN": {"bader_charge_without_and_with_the_hole_e": [-0.5, 0.12], "species'_gain_of_bader_electrons_with_the_hole": 0.19, "correction_for_the_hole's_images_already_included_eV": 2.26}}, {"line": "Cl 2p3/2", "atom": "Cl3", "which_is": "Cl in Cl2MoO, bonded to Mo", "atoms_like_it_with_itself": 1, "bond_lengths_ang": {"Mo": [2.32]}, "hydrogen_bonds": ["accepted from O, 2.41 Å from the H"], "height_over_the_clean_face's_outermost_heavy_atom_ang": 1.3, "binding_energy_eV": {"r²SCAN": 204.68, "HSE06": 204.74, "PBEsol": 204.69}, "shifts": [{"from": "free MoOCl4's Cl bonded to Mo", "eV": {"r²SCAN": -1.11, "HSE06": -1.1, "PBEsol": -1.12}, "initial-state_part_in_r²SCAN_eV": -0.78, "final-state_part_in_r²SCAN_eV": -0.33}], "in_r²SCAN": {"bader_charge_without_and_with_the_hole_e": [-0.54, 0.09], "species'_gain_of_bader_electrons_with_the_hole": 0.19, "correction_for_the_hole's_images_already_included_eV": 2.19}}, {"line": "O 1s", "atom": "O4", "which_is": "O in Cl2MoO, bonded to Mo", "atoms_like_it_with_itself": 1, "bond_lengths_ang": {"Mo": [1.66]}, "height_over_the_clean_face's_outermost_heavy_atom_ang": 2.2, "binding_energy_eV": {"r²SCAN": 537.37, "HSE06": 537.44, "PBEsol": 537.4}, "shifts": [{"from": "the substrate's own line", "eV": {"r²SCAN": -0.6, "HSE06": -0.51, "PBEsol": -0.54}, "initial-state_part_in_r²SCAN_eV": 0.86, "final-state_part_in_r²SCAN_eV": -1.46}, {"from": "free MoOCl4's O bonded to Mo", "eV": {"r²SCAN": -1.75, "HSE06": -1.78, "PBEsol": -1.72}, "initial-state_part_in_r²SCAN_eV": -1.34, "final-state_part_in_r²SCAN_eV": -0.41}], "in_r²SCAN": {"bader_charge_without_and_with_the_hole_e": [-0.74, -0.48], "species'_gain_of_bader_electrons_with_the_hole": 0.26, "correction_for_the_hole's_images_already_included_eV": 2.2}}, {"line": "O 1s", "atom": "O5", "which_is": "surface O bonded to H and Si, and to Mo of the species", "atoms_like_it_with_itself": 1, "bond_lengths_ang": {"H": [0.97], "Si": [1.67], "species Mo": [2.35]}, "height_over_the_clean_face's_outermost_heavy_atom_ang": -0.3, "binding_energy_eV": {"r²SCAN": 539.36, "HSE06": 539.39, "PBEsol": 539.24}, "shifts": [{"from": "the substrate's own line", "eV": {"r²SCAN": 1.38, "HSE06": 1.43, "PBEsol": 1.3}, "initial-state_part_in_r²SCAN_eV": 1.32, "final-state_part_in_r²SCAN_eV": 0.06}], "in_r²SCAN": {"bader_charge_without_and_with_the_hole_e": [-1.46, -0.9], "correction_for_the_hole's_images_already_included_eV": 2.05}}, {"line": "O 1s", "atom": "O6", "which_is": "surface O bonded to Si, and to Mo of the species", "atoms_like_it_with_itself": 1, "bond_lengths_ang": {"Si": [1.61], "species Mo": [1.91]}, "height_over_the_clean_face's_outermost_heavy_atom_ang": 0.0, "binding_energy_eV": {"r²SCAN": 536.99, "HSE06": 536.99, "PBEsol": 537.04}, "shifts": [{"from": "the substrate's own line", "eV": {"r²SCAN": -0.98, "HSE06": -0.96, "PBEsol": -0.9}, "initial-state_part_in_r²SCAN_eV": -0.15, "final-state_part_in_r²SCAN_eV": -0.83}], "in_r²SCAN": {"bader_charge_without_and_with_the_hole_e": [-1.37, -0.81], "correction_for_the_hole's_images_already_included_eV": 2.1}}], "agreement_of_the_functionals": {"shifts_whose_sign_they_agree_on": 7, "shifts_whose_sign_they_disagree_on": 0, "their_mean_span": "0.07 eV, or 5% of the shifts' mean size"}, "clean_face's_top_atoms'_binding_energies_in_r²SCAN_eV": ["O bonded to H and Si, 0.3 Å deep: 538.52", "O bonded to 2 Si, 1.3 Å deep: 538.13", "O bonded to 2 Si, 1.9 Å deep: 538.04", "O bonded to 2 Si, 2.9 Å deep: 537.98"], "structure": {"about": "In Å, with z along the outward normal. The atoms with lines are numbered, and the rest of the species and the slab's nearest atoms follow.", "cell_ang": [[12.857, 0.0, 0.0], [-2.052, 12.692, 0.0], [0.0, 0.0, 21.0]], "atoms": ["Mo1 0.00 0.00 0.00", "Cl2 1.71 -0.64 1.38", "Cl3 -0.94 -2.12 0.04", "O4 -0.81 1.08 0.96", "O5 -1.69 0.43 -1.57", "O6 1.25 0.66 -1.28", "H -1.96 1.35 -1.40", "Si 1.60 1.42 -2.66", "Si -2.12 -0.20 -3.06", "H 1.16 -2.92 -0.84", "O -1.31 -1.58 -3.19", "O 0.30 2.32 -3.05", "O -1.66 0.89 -4.16", "O 1.85 0.30 -3.81", "O 2.88 2.40 -2.55", "O -3.69 -0.53 -3.20", "O 1.79 -2.76 -1.54", "Si -0.85 2.30 -4.17", "O -2.30 3.68 -1.32", "O -2.51 -3.91 -2.56"]}, "run_times": ["the ground state of a slab in VASP, in PBEsol and then r²SCAN and then HSE06, with its answer to a field (115 atoms): 2,924 s on 16 vCPUs (AMD EPYC).", "a core hole of a slab in VASP, in PBEsol and then r²SCAN and then HSE06, 6 runs (115 atoms): 1,354 to 2,178 s each on 16 vCPUs (AMD EPYC, Intel Xeon)."]}